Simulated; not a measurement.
{"formula": "Rb2UBr4F2", "space_group": "C2/m", "property": "magnetic ground state among collinear orders", "method": {"name": "r²SCAN+U (U = 1 eV on uranium)", "program": "dft", "known_error": "On oxides and halides of Ce and uranium we have tested it on only two measured magnets, which are too few to give its error."}, "notes": ["The moments are spins alone, and a site's is that within a sphere whose radius is about 0.4 of its atom's shortest bond.", "The values with spin–orbit coupling rest on a further run, with no atom moved and the spins started along c. All the others leave it out. A small change in an actinide's spin doesn't show that the coupling matters little.", "The moments on uranium are the spins alone, without the orbital moment, which opposes the spin and is usually as large or larger. The real moments on uranium, and their order, may be quite different, or they may vanish.", "In our tests on UO₂, CeO₂ and CeF₃, the gap in r²SCAN+U was about 1 to 3 eV too narrow (against the measured gaps in Chen and Kaltsoyannis, J. Phys. Chem. C 126, 11426, 2022; Lukens et al., Chemical Science, 2023; and Itoh et al., Journal of Luminescence, 2009).", "With spin–orbit coupling a gap in r²SCAN+U is usually too narrow, so it needn't be nearer the real one than the gap without."], "caution": "Some of these results are doubtful; see the notes after them.", "values": {"magnetic_order": "ferromagnetic", "kind_of_order_is_decided_in_this_method": false, "net_moment_μB_per_formula_unit": 2.0, "magnetisation_T": 0.083, "site_moments_μB": {"U": 1.59, "F": -0.04}, "with_spin_orbit": {"sizes_of_spin_moments_μB": {"U": 1.5}, "net_spin_moment_μB_per_formula_unit": 1.9}, "without_it_on_the_same_k_points": {"sizes_of_spin_moments_μB": {"U": 1.59}, "net_spin_moment_μB_per_formula_unit": 2.0}}, "structure": {"cell": {"a": 12.112, "b": 8.076, "c": 5.878, "beta": 100.73}, "sites": [["Rb", "4i", 0.3315, 0, 0.6783], ["U", "2a", 0, 0, 0], ["Br", "8j", 0.1069, 0.2574, 0.7897], ["F", "4i", 0.1367, 0, 0.2723]], "relaxed_in": "r²SCAN+U (U = 1 eV on uranium)", "starting_structure": "a calculated one, made by putting other elements into a structure from the Materials Project or the Crystallography Open Database and relaxing it with the learned potential PET-OMat"}, "ground_state": {"method": "r²SCAN+U", "program": "dft", "energy_above_hull_meV_per_atom": 28}, "notes_on_the_results": {"notes": ["The lowest orders that were compared lie within 1 meV per magnetic atom of each other, so in this method the crystal would order only below about 10 K, if at all, unless other pairs of spins couple more strongly.", "The magnetic order is undecided, since the lowest states are too close to rank with confidence. One of them has opposed spins and no net moment, and the values are for another.", "This is the lowest state found from seven collinear starts. With the full k-points, and relaxed only where that promised a gain, the best other state, in which the share of U–U pairs that are opposed is none at 5.88 Å and all at 7.28 Å, lies within 0.1 meV per U of it. The gap depends on the order: in r²SCAN+U and on the same k-points, another state, with opposed spins and no net moment, has a gap that is 0.05 eV wider.", "The electrons with a U may settle in several states, and this is the lowest that a search found in this cell."]}}